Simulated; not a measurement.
{"material": "amorphous SiO₂/largely crystalline HfO₂ with an oxide layer of Sc, at 3.6×10¹⁴ cations/cm²", "family": "thinner and thicker dipole layers between amorphous silica and largely crystalline hafnia", "design": {"dopant": "Sc", "codopant": null, "share": 50, "cations": 4}, "added_cations_1e14_per_cm2": {"Sc": 3.63}, "method": "Learned potentials made this structure. NEP89 quenched the two films, and PET-MAD relaxed them, and then, with every mass set to 25 u, melted the middle of the stack at 5000 K, held it at 3200 K for 4.5 ps, cooled it to 1400 K in 9 ps and then to 100 K, and relaxed it. r²SCAN at 500 eV (PAW, Γ point, dipole correction) then relaxed it for up to 12 steps, towards 0.12 eV/Å. Atoms tagged 0 stayed where the potentials put them, and those tagged 2 moved as one body. The undoped stacks' and crystalline oxides' values were calculated beforehand in the DFT code, with the same PAW files. A threshold shift is the vacuum step of a blank, which is the same stack with a layer of HfO₂, less this stack's. The blank's layer has as many cations as this one. What HSE06 adds to the blank is taken from a blank with eight. No cell was tested for whether bonds still join the silica to the hafnia.", "check_against_measurements": "At this dose the method failed its check. With La, Al and Y, mean shifts from the blank were 0.165 V off, where predicting no shift gives 0.166, though the three came out in the measured order. From the stack with no layer, which wasn't the check's zero, they were 0.05 V off. The measured values were interpolated or scaled from other doses, and the other elements and quantities are unchecked at this one. Measured with Sc alone, in other stacks: −0.05 V for a whole film of its oxide, with fixed charge taken out (Adachi et al., ECS Transactions 11(4), 157, 2007).", "limits": "There is no silicon channel, gate metal or fixed charge, and the layer was put at the interface by hand. The potentials have no explicit long-range electrostatics. PET-MAD's energies favour large dipoles more than r²SCAN's do, so it probably exaggerates differences between layers. The slab's free faces can set its gap. The melt's height is fixed by an assumed volume for each oxide, which the added thickness mostly repeats.", "note": "This is one small glass. Its step scatters from glass to glass by 0.6 to 1.2 V, depending on the layer, so only the mean of many is a prediction. A state's shares are as the DFT code divides it among the atoms, and another division would give other shares.", "zero_of_the_shifts": "The blank only adds HfO₂ to HfO₂, which should shift nothing, yet its vacuum step lies 0.21 ± 0.05 V from that of the stack with no layer, for an unknown cause. So the zero of these shifts is unsure by about that much, and those from the blank were mostly more negative than the measured ones. This layer's mean shift is negative from the blank and positive from the stack with no layer, so the calculation doesn't show which way it moves a threshold.", "threshold_shift_of_all_cells_V": {"mean": -0.007, "standard_error": 0.067, "cells": 128, "mean_from_the_stack_with_no_layer": 0.206}, "r2SCAN": {"vacuum_step_hafnia_less_silica_eV": -0.612, "slab_gap_eV": 4.089, "highest_filled_state_shares": {"O": 0.95, "Si": 0.0, "Hf": 0.05, "Sc": 0.0}, "lowest_empty_state_shares": {"O": 0.31, "Si": 0.01, "Hf": 0.16, "Sc": 0.53}, "threshold_shift_V": -1.24, "largest_force_left_eV_per_angstrom": 0.048, "dopants": {"Sc": {"effective_coordination_number": 5.05, "oxygen_bond_angstrom": 2.095, "share_of_its_oxygens_on_Si": 0.53, "share_of_its_oxygens_on_Hf": 0.65}}, "Si_O_Si_bridges": 42, "oxygens_on_one_Si": 11, "O_O_bonds": 0}, "structure_from_the_learned_potentials": {"cell_angstrom": [10.5, 10.5, 28.0], "elements": "O O O O Si O Si O O O O O Si O O Si Si Si O Si Si O O O Si O Si O O Si O O O Si O O O O O Si Si O O Si O O O O O Si Si O O O O O O Si Si O Si O O O Si Si O O Si O O Si O O Hf Hf O O O O O O O O O Hf Hf O Hf O Hf Hf Hf Hf O O Hf O Hf O O O O O O O O Hf Hf O Hf Hf Hf O O O Hf O O O O O O Hf O Hf O O O O O O Hf Hf O O O Hf O O O O Hf Hf O O O O Sc Sc Sc O Sc O", "tags": "1011000011011110101110010000111011011111000100010111010000001110010100101121121211222112121112222122121112122222112222212112111112122121111222121111111111", "positions_angstrom": [[4.572, 8.076, 10.57], [8.443, 6.073, 7.989], [5.346, 4.127, 12.924], [4.041, 10.405, 14.36], [9.724, 2.888, 8.47], [2.887, 0.908, 8.175], [4.263, 3.494, 7.142], [10.034, 6.24, 5.979], [0.904, 9.011, 10.285], [3.215, 2.061, 12.84], [4.219, 4.968, 6.476], [9.858, 6.803, 10.305], [3.343, 1.889, 9.399], [4.692, 5.499, 10.653], [0.821, 7.034, 12.447], [7.697, 0.242, 6.0], [1.941, 2.708, 12.07], [8.454, 5.959, 6.356], [6.83, 1.718, 10.802], [0.643, 5.427, 12.908], [5.527, 5.448, 12.061], [3.634, 6.554, 8.337], [2.22, 6.694, 6.173], [8.954, 0.714, 12.075], [1.938, 1.7, 7.088], [7.77, 4.581, 5.766], [6.352, 8.117, 6.26], [4.83, 7.526, 6.115], [7.155, 5.55, 11.714], [5.831, 0.498, 10.633], [8.211, 3.164, 12.265], [3.028, 2.708, 6.386], [8.92, 8.91, 9.158], [9.508, 5.862, 9.177], [8.655, 2.882, 7.283], [9.206, 2.111, 9.814], [0.564, 5.746, 14.5], [1.73, 4.317, 12.405], [2.252, 2.355, 10.507], [8.366, 1.95, 11.215], [7.491, 9.409, 8.643], [9.236, 10.458, 5.556], [0.541, 7.594, 8.074], [10.104, 0.878, 13.246], [6.641, 9.567, 5.528], [3.904, 3.24, 8.735], [10.012, 4.357, 9.105], [6.638, 9.802, 9.956], [6.643, 8.289, 7.842], [3.9, 6.753, 9.95], [8.179, 4.724, 12.662], [5.068, 0.128, 16.794], [7.672, 0.173, 7.634], [0.306, 9.945, 13.465], [0.144, 10.117, 7.841], [0.609, 8.67, 5.673], [5.844, 3.1, 6.972], [0.024, 8.908, 8.922], [0.727, 7.261, 6.473], [7.322, 1.73, 5.448], [1.649, 7.933, 11.278], [4.905, 7.632, 16.613], [2.343, 6.746, 10.456], [1.306, 0.767, 5.916], [0.179, 10.134, 6.211], [4.341, 1.013, 13.236], [0.671, 2.4, 7.889], [5.203, 6.733, 13.045], [3.73, 6.478, 6.74], [7.495, 7.1, 5.714], [4.566, 1.021, 9.872], [7.357, 3.101, 6.354], [2.327, 5.962, 17.378], [2.665, 3.396, 17.906], [7.483, 7.065, 22.124], [0.701, 3.618, 18.306], [2.173, 8.443, 15.529], [8.63, 1.815, 22.552], [5.679, 1.716, 13.799], [8.957, 3.566, 20.739], [9.415, 7.905, 14.983], [7.626, 10.111, 16.37], [3.38, 5.312, 22.55], [0.983, 3.562, 20.546], [0.944, 8.814, 22.505], [0.898, 10.403, 18.409], [8.938, 8.648, 17.04], [8.632, 8.813, 22.552], [6.55, 0.128, 18.451], [6.231, 3.567, 20.539], [6.126, 7.319, 18.311], [3.862, 1.833, 17.41], [4.01, 4.995, 17.066], [7.483, 3.565, 22.126], [3.386, 8.819, 22.548], [6.19, 8.816, 22.493], [4.822, 8.817, 21.019], [10.118, 10.377, 16.882], [10.074, 8.816, 21.03], [3.385, 1.816, 22.548], [4.475, 3.124, 16.106], [3.702, 3.565, 20.731], [9.538, 1.436, 14.621], [0.624, 1.966, 12.572], [7.507, 6.962, 16.669], [3.706, 7.066, 20.739], [9.701, 5.092, 12.352], [4.822, 1.817, 21.018], [7.486, 0.064, 22.125], [0.941, 1.817, 22.507], [10.074, 1.816, 21.031], [2.236, 3.564, 22.129], [8.903, 1.707, 16.522], [6.175, 8.9, 14.196], [8.955, 7.068, 20.734], [6.186, 5.316, 22.496], [2.236, 7.065, 22.13], [6.232, 7.064, 20.537], [0.985, 7.068, 20.545], [10.485, 5.317, 18.987], [3.706, 0.068, 20.732], [5.063, 5.536, 18.648], [9.884, 3.56, 16.771], [2.24, 0.065, 22.13], [2.247, 8.723, 18.344], [1.058, 7.028, 18.45], [7.971, 1.389, 18.319], [0.155, 1.778, 18.826], [5.053, 1.629, 18.909], [0.938, 5.32, 22.497], [2.556, 8.683, 12.395], [8.628, 5.318, 22.548], [4.819, 5.315, 21.021], [3.496, 9.076, 16.829], [6.19, 1.818, 22.492], [4.966, 8.88, 18.848], [5.282, 5.347, 15.571], [6.197, 0.184, 15.091], [10.231, 8.759, 18.874], [8.958, 0.065, 20.739], [0.984, 0.064, 20.55], [6.233, 0.064, 20.539], [0.736, 8.227, 14.225], [10.07, 5.318, 21.024], [7.56, 8.781, 18.573], [10.176, 6.962, 17.07], [7.133, 2.137, 15.74], [5.072, 0.057, 12.035], [9.361, 5.843, 15.636], [6.186, 7.038, 14.998], [6.008, 3.593, 14.72], [2.444, 0.464, 17.195], [4.558, 8.563, 12.522], [7.841, 5.019, 14.266]]}, "structure_after_r2SCAN": {"cell_angstrom": [10.5, 10.5, 28.0], "elements": "O O O O Si O Si O O O O O Si O O Si Si Si O Si Si O O O Si O Si O O Si O O O Si O O O O O Si Si O O Si O O O O O Si Si O O O O O O Si Si O Si O O O Si Si O O Si O O Si O O Hf Hf O O O O O O O O O Hf Hf O Hf O Hf Hf Hf Hf O O Hf O Hf O O O O O O O O Hf Hf O Hf Hf Hf O O O Hf O O O O O O Hf O Hf O O O O O O Hf Hf O O O Hf O O O O Hf Hf O O O O Sc Sc Sc O Sc O", "tags": "1011000011011110101110010000111011011111000100010111010000001110010100101121121211222112121112222122121112122222112222212112111112122121111222121111111111", "positions_angstrom": [[4.612, 7.994, 10.552], [8.443, 6.073, 7.989], [5.499, 3.945, 12.762], [4.226, 10.132, 14.248], [9.724, 2.888, 8.47], [2.887, 0.908, 8.175], [4.263, 3.494, 7.142], [10.034, 6.24, 5.979], [0.959, 8.925, 10.268], [3.268, 1.944, 13.066], [4.219, 4.968, 6.476], [9.782, 6.802, 10.328], [3.509, 1.819, 9.355], [4.81, 5.407, 10.539], [0.867, 6.881, 12.354], [7.697, 0.242, 6.0], [2.11, 2.564, 12.109], [8.454, 5.959, 6.356], [6.89, 1.594, 10.911], [0.778, 5.265, 12.793], [5.673, 5.282, 11.924], [3.634, 6.554, 8.337], [2.22, 6.694, 6.173], [9.1, 0.549, 11.972], [1.938, 1.7, 7.088], [7.77, 4.581, 5.766], [6.352, 8.117, 6.26], [4.83, 7.526, 6.115], [7.302, 5.342, 11.528], [5.866, 0.436, 10.576], [8.319, 2.991, 12.334], [3.028, 2.708, 6.386], [8.928, 8.911, 9.14], [9.466, 5.846, 9.204], [8.655, 2.882, 7.283], [9.206, 2.089, 9.796], [0.724, 5.536, 14.381], [1.905, 4.181, 12.322], [2.567, 2.129, 10.615], [8.445, 1.822, 11.224], [7.491, 9.409, 8.643], [9.236, 10.458, 5.556], [0.541, 7.594, 8.074], [10.274, 0.695, 13.119], [6.641, 9.567, 5.528], [3.904, 3.24, 8.735], [10.012, 4.357, 9.105], [6.693, 9.706, 10.005], [6.643, 8.289, 7.842], [3.962, 6.67, 9.929], [8.335, 4.592, 12.531], [5.316, -0.132, 16.646], [7.672, 0.173, 7.634], [0.511, 9.785, 13.32], [0.144, 10.117, 7.841], [0.609, 8.67, 5.673], [5.844, 3.1, 6.972], [0.024, 8.908, 8.922], [0.727, 7.261, 6.473], [7.322, 1.73, 5.448], [1.706, 7.812, 11.228], [5.217, 7.418, 16.428], [2.407, 6.615, 10.435], [1.306, 0.767, 5.916], [0.179, 10.134, 6.211], [4.415, 0.843, 13.211], [0.671, 2.4, 7.889], [5.366, 6.562, 12.914], [3.73, 6.478, 6.74], [7.495, 7.1, 5.714], [4.862, 1.011, 9.517], [7.357, 3.101, 6.354], [2.646, 5.772, 17.212], [2.927, 3.14, 17.744], [7.785, 6.743, 21.985], [0.968, 3.288, 18.19], [2.416, 8.216, 15.439], [8.933, 1.494, 22.413], [5.828, 1.469, 13.662], [9.259, 3.245, 20.6], [9.667, 7.748, 14.888], [7.854, 9.851, 16.229], [3.683, 4.99, 22.41], [1.285, 3.241, 20.407], [1.246, 8.493, 22.365], [1.165, 10.112, 18.285], [9.204, 8.416, 16.924], [8.934, 8.492, 22.413], [6.79, -0.168, 18.313], [6.534, 3.246, 20.4], [6.398, 7.023, 18.138], [4.127, 1.568, 17.263], [4.26, 4.713, 16.901], [7.786, 3.243, 21.986], [3.689, 8.497, 22.409], [6.493, 8.495, 22.354], [5.125, 8.496, 20.88], [10.375, 10.121, 16.756], [10.377, 8.494, 20.891], [3.688, 1.494, 22.409], [4.735, 2.849, 15.941], [4.004, 3.243, 20.592], [9.717, 1.195, 14.511], [0.739, 1.843, 12.468], [7.769, 6.694, 16.487], [4.009, 6.744, 20.6], [9.87, 4.867, 12.177], [5.124, 1.495, 20.879], [7.788, -0.258, 21.986], [1.244, 1.495, 22.368], [10.376, 1.494, 20.892], [2.538, 3.242, 21.99], [9.121, 1.435, 16.413], [6.392, 8.71, 13.978], [9.258, 6.747, 20.594], [6.488, 4.994, 22.357], [2.538, 6.743, 21.99], [6.535, 6.742, 20.398], [1.287, 6.746, 20.406], [10.787, 5.006, 18.836], [4.008, -0.254, 20.593], [5.34, 5.248, 18.461], [10.156, 3.193, 16.681], [2.543, -0.257, 21.991], [2.503, 8.438, 18.241], [1.317, 6.734, 18.306], [8.194, 1.104, 18.2], [0.416, 1.462, 18.73], [5.299, 1.329, 18.769], [1.241, 4.998, 22.358], [2.637, 8.47, 12.398], [8.931, 4.996, 22.409], [5.122, 4.993, 20.882], [3.766, 8.802, 16.752], [6.492, 1.496, 22.353], [5.222, 8.566, 18.694], [5.521, 5.102, 15.406], [6.437, -0.049, 14.948], [10.5, 8.468, 18.737], [9.261, -0.257, 20.6], [1.287, -0.258, 20.41], [6.536, -0.257, 20.4], [0.995, 8.09, 14.114], [10.372, 4.997, 20.885], [7.812, 8.49, 18.432], [10.41, 6.7, 16.953], [7.359, 1.898, 15.58], [4.889, 0.012, 11.83], [9.527, 5.725, 15.492], [6.422, 6.797, 14.817], [6.217, 3.344, 14.547], [2.718, 0.193, 17.105], [4.689, 8.438, 12.507], [7.995, 4.986, 14.098]]}, "run_times": ["melt and quench of 2 cells with the learned potential PET-MAD, 64 runs (154 atoms): 1,883 to 4,346 s each on 4 vCPUs (AMD EPYC, Intel Xeon).", "r²SCAN relaxation, 128 runs (154 atoms): 101 to 874 s each on 16 vCPUs (AMD EPYC, Intel Xeon).", "HSE06 single point, 4 runs (154 atoms): 328 to 434 s each on 16 vCPUs (AMD EPYC)."]}